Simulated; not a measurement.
{"formula": "Sb2S3", "space_group": "R-3m", "property": "Seebeck coefficient against doping and temperature", "of": {"carriers": "electrons"}, "method": {"name": "Boltzmann equation at a constant relaxation time, on r²SCAN's bands with spin–orbit coupling and without rVV10", "program": "The DFT code and BoltzTraP2 26.3.1", "known_error": "In our tests on 18 doped crystals with gaps under 1 eV in r²SCAN, it missed 76 measured coefficients by 24 μV/K in the median, and nine in ten by under 100. Our checks add no k-points between the lines that a note describes, so a value can occasionally be off by several times what they show, above all where many bands cross near an edge, as in a supercell."}, "notes": ["The undoped values hang on the gap, and the coefficient above all on the assumption that electrons and holes have the same relaxation time. At 300 K they hold only for a perfect crystal, since a real one's defects can outnumber so few carriers.", "Each mass is that of one parabolic band with as many electrons and the same conductivity or Seebeck coefficient. Those are of the electrons alone, and count the undoped crystal's own among them.", "While one sign of carrier conducts, the coefficient depends on how the relaxation time changes with energy, and not on its length. The second set of values has scattering in proportion to the density of states, which in doped crystals missed measurements by more, nearly always falling short, and sometimes had the wrong sign.", "Doping only moves the Fermi level in the static crystal's bands, which is crude at 10²¹ per cm³. Phonon drag and polarons are left out, and whether the crystal can be so doped or so heated isn't calculated.", "The remaining notes are on the crystal's structure and ground state.", "Without spin–orbit coupling, a narrow gap in r²SCAN+rVV10 of a compound of Sb, Te, Hg or Tl can be too wide as well as too narrow."], "caution": "Some of these results are doubtful; see the notes after them.", "values": {"net_doping_per_cm3": [1e+18, 1e+19, 1e+20, 1e+21], "seebeck_coefficient_microvolt_per_K": {"300 K": [-357, -178, -60, null], "600 K": [-375, -270, -107, null], "900 K": [-78, -244, -147, null]}, "seebeck_coefficient_with_scattering_by_density_of_states_microvolt_per_K": {"300 K": [-289, -112, -37, null], "600 K": [-368, -200, -66, null], "900 K": [-276, -239, -94, null]}, "seebeck_coefficient_by_axis_microvolt_per_K": {"a": {"300 K": [-359, -180, -62, null], "600 K": [-399, -273, -108, null], "900 K": [-147, -264, -147, null]}, "c": {"300 K": [-319, -134, 8, null], "600 K": [51, -193, -44, null], "900 K": [455, 181, -162, null]}}, "conductivity_over_relaxation_time_1e18_per_ohm_m_s": {"300 K": [0.11, 1.0, 8.0, null], "600 K": [0.11, 0.89, 7.4, null], "900 K": [0.55, 0.96, 6.8, null]}, "conductivity_over_relaxation_time_by_axis_1e18_per_ohm_m_s": {"a": {"300 K": [0.15, 1.5, 12, null], "600 K": [0.16, 1.3, 11, null], "900 K": [0.73, 1.4, 10, null]}, "c": {"300 K": [0.018, 0.15, 0.4, null], "600 K": [0.018, 0.092, 0.37, null], "900 K": [0.19, 0.13, 0.38, null]}}, "undoped_seebeck_coefficient_microvolt_per_K": {"300 K": -298, "600 K": -89, "900 K": -36}, "undoped_seebeck_coefficient_with_scattering_by_density_of_states_microvolt_per_K": {"300 K": -679, "600 K": -386, "900 K": -276}, "undoped_seebeck_coefficient_by_axis_microvolt_per_K": {"a": {"300 K": -451, "600 K": -188, "900 K": -112}, "c": {"300 K": 569, "600 K": 528, "900 K": 473}}, "undoped_conductivity_over_relaxation_time_1e18_per_ohm_m_s": {"300 K": 0.00015, "600 K": 0.055, "900 K": 0.53}, "undoped_conductivity_over_relaxation_time_by_axis_1e18_per_ohm_m_s": {"a": {"300 K": 0.0002, "600 K": 0.071, "900 K": 0.69}, "c": {"300 K": 6.9e-05, "600 K": 0.023, "900 K": 0.21}}, "undoped_carriers_of_each_sign_per_cm3": {"300 K": 970000000000000.0, "600 K": 3.9e+17, "900 K": 4.3e+18}, "fermi_level_above_the_conduction_band_bottom_eV": {"300 K": [-0.04, 0.04, 0.18, null], "600 K": [-0.14, -0.02, 0.16, null], "900 K": [-0.15, -0.08, 0.13, null]}, "conductivity_mass_in_electron_masses": {"300 K": [0.26, 0.27, 0.35, null], "600 K": [0.31, 0.32, 0.38, null], "900 K": [0.36, 0.36, 0.41, null]}, "seebeck_mass_in_electron_masses": {"300 K": [0.34, 0.37, 0.44, null], "600 K": [0.4, 0.4, 0.42, null], "900 K": [0.42, 0.42, 0.43, null]}, "highest_power_factor_over_relaxation_time_1e10_W_per_m_K2_s": {"300 K": 3.7, "600 K": 9.4, "900 K": 27}, "doping_at_that_power_factor_per_cm3": {"300 K": 4e+19, "600 K": 5e+19, "900 K": 8e+20}, "seebeck_coefficient_at_that_power_factor_microvolt_per_K": {"300 K": -107, "600 K": -149, "900 K": -92}, "with_a_coefficient_of_at_least_100_microvolt_per_K": {"highest_power_factor_over_relaxation_time_1e10_W_per_m_K2_s": {"900 K": 15}, "doping_at_that_power_factor_per_cm3": {"900 K": 9e+19}, "seebeck_coefficient_at_that_power_factor_microvolt_per_K": {"900 K": -152}}, "gap_of_these_bands_eV": 0.47}, "structure": {"cell": {"a": 3.891, "c": 27.869}, "sites": [["Sb", "6c", 0, 0, 0.3983], ["S", "3a", 0, 0, 0], ["S", "6c", 0, 0, 0.2172]], "relaxed_in": "r²SCAN+rVV10", "starting_structure": "a calculated one from the Alexandria database"}, "ground_state": {"method": "r²SCAN+rVV10", "program": "dft", "energy_above_hull_meV_per_atom": 76, "magnetic_order": "none"}, "notes_on_the_results": {"notes": ["The undoped crystal's own electrons and holes change the coefficient by 10 μV/K or more up to 10¹⁸ per cm³ at 600 K and up to 10¹⁹ at 900 K, and the second set's often at heavier doping and lower temperature too. Those values hang on the gap, and on giving electrons and holes the same relaxation time. r²SCAN usually makes a gap too narrow. HSE06 gives these bands a gap of 0.70 eV.", "The bands have a gap of 0.47 eV, against a gap of 0.57 eV without spin–orbit coupling.", "Within 0.3 eV of their bottom, the conduction bands have minima at Γ (one valley).", "The sums count the calculated bands' states within 1.2 eV of the band edges, with BoltzTraP2's limit on the Fermi function's argument (fd._FD_XMAX) set to 60. For the second set, our script finds the mean squared velocity at each energy in bins of 0.005 meV, on up to eight randomly shifted k-meshes.", "BoltzTraP2 interpolated the bands from 621 k-points that symmetry leaves distinct, and misses further points near the edges by about 1 meV. The crystal's lattice planes lie up to 9.3 Å apart, so each k-point near a band edge was put on a line of 12 across the zone, at right angles to those planes. As a check, the sums were repeated with lines of half as many, and with a Fourier series that is smoother from one line to the next, each time with other random shifts. That changes the given tables of Seebeck coefficients and conductivities by 3% or less, with a coefficient's size taken as at least 86 μV/K and at most 500.", "A null Seebeck coefficient at one doping is where the Fermi level would lie over 0.5 eV beyond the gap, which wasn't calculated.", "The values without an axis are for grains of all orientations side by side. It can conduct under 5% as well along c as it does at best, so the coefficient there is of little use, and a few carriers of the other sign can set it.", "The highest power factor is sought among the dopings of 10¹⁷ to 10²¹ per cm³ that give the coefficient the carriers' own sign, and leave the Fermi level within 0.5 eV of the gap. At 900 K it is still rising at one of those limits. At 900 K its coefficient is under 100 μV/K in size, so the carriers' own conduction of heat would leave a poor thermoelectric.", "The remaining notes are on the crystal's structure and ground state.", "The crystal lies 76 meV per atom above another structure of this formula, one from the Materials Project in space group Pnma, whose strongest bonds, judged by their lengths, form chains."]}, "run_times": {"this_property": ["r²SCAN single point, 2 runs (5 atoms): 4 s (100 k-points) and 7 s (432 k-points) on 4 vCPUs (AMD EPYC).", "r²SCAN single point with band energies, 2 runs (5 atoms, 242 k-points): 9 s (bands at 104 k-points) and 9 s (bands at 7 k-points) on 4 vCPUs (AMD EPYC).", "r²SCAN+SOC single point with band energies, 3 runs (5 atoms, 200 k-points): from 3 s (bands at 59 k-points) to 14 s (bands at 139 k-points) on 16 vCPUs, summing to 26 s.", "r²SCAN+SOC single point with band energies, 2 runs (5 atoms, 200 k-points, bands at 206 k-points): 66 to 90 s each on 4 vCPUs (Intel Xeon).", "BoltzTraP2, band interpolation and Boltzmann transport, 3 runs (5 atoms, 4 bands): from 8 s to 14 s (both of those: 621 irreducible k-points) on 4 vCPUs (AMD EPYC), summing to 32 s.", "BoltzTraP2, band interpolation and search for valleys (5 atoms, 4 bands, 215 irreducible k-points): 3 s on 4 vCPUs (AMD EPYC).", "Together these used 22 vCPU-minutes."]}}